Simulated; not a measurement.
{"formula": "PdCu4Ge", "space_group": "C2/m", "property": "band gap", "method": {"name": "HSE06, without phonons or spin–orbit coupling", "program": "dft", "known_error": "In our tests HSE06 closed several narrow gaps, of up to 0.3 eV, and an optical one of 0.75 eV. A zero can also be false where the real crystal has a lower symmetry."}, "values": {"band_gap_eV": 0.0}, "structure": {"cell": {"a": 8.368, "b": 3.814, "c": 5.107, "beta": 111.31}, "sites": [["Pd", "2a", 0, 0, 0], ["Cu", "4i", 0.32, 0, 0.6642], ["Cu", "4i", 0.3388, 0, 0.1727], ["Ge", "2c", 0, 0, 0.5]], "relaxed_in": "r²SCAN", "starting_structure": "a calculated one from the Alexandria database"}, "ground_state": {"method": "r²SCAN", "program": "dft", "energy_above_hull_meV_per_atom": 60, "band_gap_eV": 0.0, "magnetic_order": "none"}, "run_times": {"this_property": ["HSE06 single point with band energies (6 atoms, 245 k-points, bands at 8 k-points): 21 s on 16 vCPUs (AMD EPYC)."]}}